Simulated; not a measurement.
{"formula": "PtPb", "space_group": "P6_3/mmc", "property": "relaxed structure and ground state", "method": {"name": "BEEF-vdW", "program": "VASP 6.6.1", "in_general": "The crystal is relaxed with density functional theory in VASP, a plane-wave PAW code, using BEEF-vdW, a nonlocal van der Waals functional that was trained on molecules, solids and surfaces, with spin. DFT starts from a learned potential's guess (PET-MAD or PET-OMat) where that lies near the starting structure, and from the starting structure too where the guess goes far. A few collinear magnetic orders are tried wherever a moment survives, and the relaxation keeps the starting symmetry unless such an order lowers it. All this is at 0 K, for perfectly ordered crystals, without zero-point energy, spin–orbit coupling or a Hubbard U. VASP gives the energies, forces and stresses, and our own optimiser moves the atoms and the cell, with the stress corrected for the finite cutoff."}, "structure": {"cell": {"a": 4.446, "c": 5.616}, "sites": [["Pt", "2a", 0, 0, 0], ["Pb", "2c", "1/3", "2/3", 0.25]], "relaxed_in": "BEEF-vdW", "starting_structure": "a calculated one from the Materials Project", "before_relaxation": {"space_group": "P6_3/mmc", "cell": {"a": 4.327, "c": 5.525}, "sites": [["Pt", "2a", 0, 0, 0], ["Pb", "2c", "1/3", "2/3", 0.25]]}}, "values": {"volume_Å3_per_atom": 24.03, "density_g_per_cm3": 13.9, "formation_energy_eV_per_atom": -0.205, "band_gap_eV": 0.0, "magnetic_order": "none"}, "notes_on_the_results": {"notes": ["Relaxed PtPb: space group P6_3/mmc, 4 atoms in the primitive cell, 24.03 Å³ per atom, 13.90 g/cm³", "Neighbours: Pt has 2 Pt at 2.81 Å and 6 Pb at 2.93 Å. Pb has 6 Pt at 2.93 Å. The shortest Pb–Pb distance is 3.80 Å.", "Formation energy: −0.205 eV per atom, from fcc Pt (space group Fm-3m, ferromagnetic in BEEF-vdW, unlike the real metal) and fcc Pb (space group Fm-3m).", "Magnetism: no moments. No lower state came from starting with parallel spins.", "Band gap (BEEF-vdW): none, so it is a metal. The density of states at the Fermi level, averaged over about 0.1 eV, is 0.56 per eV per atom."]}, "run_times": {"this_calculation": ["VASP, BEEF-vdW single point, 3 runs (4 atoms, light settings): from 30 s (294 k-points) to 55 s (294 k-points, spin-polarised) on 16 vCPUs (AMD EPYC), summing to 2.0 min.", "The learned potential PET-OMat, finite-difference Hessian to precondition DFT's relaxation, 2 runs (4 atoms): 9 s each on 4 vCPUs (AMD EPYC).", "VASP, BEEF-vdW relaxation, 2 runs (4 atoms, 3 steps): 99 s (294 k-points) and 4.2 min (1,440 k-points) on 16 vCPUs (AMD EPYC).", "VASP, BEEF-vdW single point with band energies (4 atoms, 567 k-points, bands at 114 k-points): 78 s on 16 vCPUs (AMD EPYC).", "Together these used 2.5 vCPU-hours."]}}